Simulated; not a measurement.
{"material": "La₀.₅Bi₀.₅ScO₃/Ba₀.₅Pb₀.₅Zr₀.₅Sn₀.₅O₃ on Ba₀.₅Pb₀.₅Zr₀.₅Sn₀.₅O₃(001)", "family": "junctions of perovskite oxides", "design": {"substrate": "Ba0.5Pb0.5Zr0.5Sn0.5O3", "face": "001", "first": "La0.5Bi0.5ScO3", "second": "Ba0.5Pb0.5Zr0.5Sn0.5O3"}, "junction": "La₀.₅Bi₀.₅ScO₃/Ba₀.₅Pb₀.₅Zr₀.₅Sn₀.₅O₃ on Ba₀.₅Pb₀.₅Zr₀.₅Sn₀.₅O₃(001)", "structure": "perovskite", "substrate": "Ba₀.₅Pb₀.₅Zr₀.₅Sn₀.₅O₃", "face": "(001)", "method": {"program": "dft", "version": "0.2.0 for most permittivities and relaxations of superlattices", "settings": "PAW at 520 eV. Each layer is relaxed in r²SCAN as a strained bulk crystal. Its band edges are those of a dielectric-dependent hybrid, which is PBE0 with its share of exact exchange set once to the inverse of the layer's electronic permittivity in r²SCAN. r²SCAN adds the shifts from a finer k-mesh and from spin–orbit coupling. The potentials at the atoms of an r²SCAN superlattice line up the two layers, whose middles are held while the interfaces relax, and the barriers are the mean of its two interfaces'."}, "check_against_measurements": {"summary": "The barrier for holes was compared with five measured junctions (Schafranek et al., 2011; Treske et al., 2015; Baniecki et al., 2017; Kim et al., 2019; Hoffmann et al., 2026), which are too few for a verdict. Two of the five are photoemission values that their authors think 0.3 and 0.4 eV too small, and two more junctions were left out since laboratories disagree. Its mean error was 0.58 eV in a value, more than the measured values' mean size of 0.34 eV, and 0.43 eV in a change between two junctions, which beats predicting no change (0.73 eV) only through one of the five. Two barriers calculated as 1.1 eV were measured as 0.16 and 0.30 eV, and one calculated as −0.54 eV as 0.15 eV. HSE06, which hadn't been chosen beforehand, did better on the same five, with 0.37 eV in a value and 0.16 eV in a change. The barrier for electrons did worse than predicting no change, with a mean error of 1.2 eV on six junctions, whose values were derived from valence offsets and gaps, or from tunnelling fits that their authors call underestimates (Kim et al., 2017 and 2019; Cho et al., 2021). Alloys and the gaps are unchecked.", "properties": {"barrier for holes": {"bar": "missed, with too few cases, an error in a change of 0.43 eV, against a bar of 0.35 and 0.73 for predicting no change, and an error in a value of 0.58 eV, against a bar of 0.17", "least_change_taken_as_resolved": "0.75 eV"}}, "failed": {"barrier for electrons": "an error in a change of 0.83 eV, against a bar of 0.13 and 0.27 for predicting no change"}}, "warnings": "An alloy is one small ordered cell, the interfaces are undoped, and the atoms don't vibrate. Whether a layer could be grown, or would relax its strain, separate or take another structure, is untested. Each bulk layer keeps a centre of inversion, so a ferroelectric is calculated unpolarised. The superlattice's free planes can polarise. In five junctions with a titanate, barring their moves in the plane changed the r²SCAN line-up by up to 0.05 eV. Relaxed in the DFT code's r²SCAN, eleven alloys' lattice constants lay from 0.1% below to 0.8% above the interpolated ones, so an alloy's strains can be out by that much. Two B cations in equal amounts are in rock-salt order, whose gap may be far from a random alloy's. The layers share an AO plane at one interface and a BO₂ plane at the other, and the barriers are the mean of the two. Those planes leave no charge even where the cations' valences differ, so any electron gas is left out.", "definitions": "The barrier for electrons is the second layer's conduction edge less the first's, and that for holes is the first's valence edge less the second's. Of the four methods, the last is the result, and the only one that the check against measurements speaks of. The substrate only sets the lattice in the plane. Strain is positive under tension, against a lattice that in an alloy is interpolated linearly between calculated ones.", "barriers_from_the_first_layer_into_the_second_eV": {"r²SCAN": {"electrons": 0.022, "holes": 0.622}, "HSE06": {"electrons": -0.039, "holes": 0.677}, "dielectric-dependent hybrid": {"electrons": -0.004, "holes": 0.734}, "that hybrid with spin–orbit coupling": {"electrons": 0.002, "holes": 0.728}}, "calculated_alignment": "between straddling and staggered, as one barrier is under 0.1 eV", "layers": [{"material": "La₀.₅Bi₀.₅ScO₃", "is_an_ordered_model_of_an_alloy": true, "strains_along_the_cell_vectors_in_the_plane_percent": [2.33, 2.33], "principal_strains_in_the_plane_percent": [2.33, 2.33], "strain_along_the_growth_percent": -1.65, "mean_bonds_A": {"Sc–O": 2.137}, "mean_B_O_B_angles_degrees": {"in the plane": 146.5, "across the plane": 143.6}, "electronic_permittivity_r2scan": 5.32, "share_of_exact_exchange": 0.188, "orbitals_of_the_edges_r2scan": {"valence": {"O 2p": 0.817, "La 5d": 0.007, "La 4f": 0.009, "Bi 6s": 0.143, "Bi 6p": 0.015}, "conduction": {"O 2s": 0.05, "O 2p": 0.166, "Sc 3d": 0.214, "La 5d": 0.019, "La 4f": 0.03, "Bi 6p": 0.507}}, "gap_eV": {"r²SCAN": 3.471, "HSE06": 4.215, "dielectric-dependent hybrid": 4.468, "that hybrid with spin–orbit coupling": 3.858}, "structure_before_relaxing_A": {"symbols": ["O", "O", "O", "O", "O", "O", "O", "O", "O", "O", "O", "O", "Sc", "Sc", "Sc", "Sc", "La", "Bi", "La", "Bi"], "cell": [[5.848, 0.0, 0.0], [0.0, 5.848, 0.0], [0.0, 0.0, 7.971208]], "positions": [[1.3158, 1.6082, -0.199286], [4.2398, 1.3158, 0.199286], [1.6082, 4.5322, -0.199286], [4.5322, 4.2398, 0.199286], [0.292392, 0.0, 1.992802], [2.631608, 2.924, 1.992802], [1.3158, 1.6082, 4.18489], [4.2398, 1.3158, 3.786318], [1.6082, 4.5322, 4.18489], [4.5322, 4.2398, 3.786318], [-0.292392, 0.0, 5.978406], [3.216392, 2.924, 5.978406], [0.0, 0.0, 0.0], [2.924, 2.924, 0.0], [0.0, 0.0, 3.985604], [2.924, 2.924, 3.985604], [2.924, 0.0, 1.992802], [0.0, 2.924, 1.992802], [2.924, 0.0, 5.978406], [0.0, 2.924, 5.978406]]}, "structure_after_relaxing_A": {"symbols": ["O", "O", "O", "O", "O", "O", "O", "O", "O", "O", "O", "O", "Sc", "Sc", "Sc", "Sc", "La", "Bi", "La", "Bi"], "cell": [[5.848, 0.0, 0.0], [0.0, 5.848, 0.0], [0.0, 0.0, 7.948942]], "positions": [[1.158583, 1.774205, 7.4615], [4.040502, 1.131827, 0.349076], [1.807498, 4.716173, 7.599866], [4.689417, 4.073795, 0.487442], [0.578259, 0.204087, 1.987236], [2.253467, 3.104373, 1.987236], [1.158583, 1.774205, 4.461913], [4.040502, 1.131827, 3.625395], [1.807498, 4.716173, 4.323547], [4.689417, 4.073795, 3.487029], [5.269741, -0.204087, 5.961707], [3.594533, 2.743627, 5.961707], [-0.0, -0.0, 0.0], [2.924, 2.924, 0.0], [0.0, -0.0, 3.974471], [2.924, 2.924, 3.974471], [2.929362, -0.245846, 1.987236], [-0.065701, 2.752059, 1.987236], [2.918638, 0.245846, 5.961707], [0.065701, 3.095941, 5.961707]]}}, {"material": "Ba₀.₅Pb₀.₅Zr₀.₅Sn₀.₅O₃", "is_an_ordered_model_of_an_alloy": true, "strains_along_the_cell_vectors_in_the_plane_percent": [0.0, 0.0], "principal_strains_in_the_plane_percent": [0.0, 0.0], "strain_along_the_growth_percent": 0.59, "mean_bonds_A": {"Zr–O": 2.094, "Sn–O": 2.067}, "mean_B_O_B_angles_degrees": {"in the plane": 171.5, "across the plane": 166.6}, "electronic_permittivity_r2scan": 4.88, "share_of_exact_exchange": 0.205, "orbitals_of_the_edges_r2scan": {"valence": {"O 2p": 0.772, "Pb 6s": 0.211, "Pb 6p": 0.009}, "conduction": {"O 2s": 0.19, "O 2p": 0.101, "Zr 5s": 0.015, "Zr 4d": 0.197, "Sn 5s": 0.179, "Ba 5p": 0.009, "Pb 6p": 0.305}}, "gap_eV": {"r²SCAN": 4.115, "HSE06": 4.852, "dielectric-dependent hybrid": 5.198, "that hybrid with spin–orbit coupling": 4.588}, "structure_before_relaxing_A": {"symbols": ["O", "O", "O", "O", "O", "O", "O", "O", "O", "O", "O", "O", "Zr", "Sn", "Sn", "Zr", "Ba", "Pb", "Ba", "Pb"], "cell": [[5.848, 0.0, 0.0], [0.0, 5.848, 0.0], [0.0, 0.0, 8.271]], "positions": [[1.3158, 1.6082, -0.206758], [4.2398, 1.3158, 0.206758], [1.6082, 4.5322, -0.206758], [4.5322, 4.2398, 0.206758], [0.292424, 0.0, 2.06775], [2.631576, 2.924, 2.06775], [1.3158, 1.6082, 4.342258], [4.2398, 1.3158, 3.928742], [1.6082, 4.5322, 4.342258], [4.5322, 4.2398, 3.928742], [-0.292424, 0.0, 6.20325], [3.216424, 2.924, 6.20325], [0.0, 0.0, 0.0], [2.924, 2.924, 0.0], [0.0, 0.0, 4.1355], [2.924, 2.924, 4.1355], [2.924, 0.0, 2.06775], [0.0, 2.924, 2.06775], [2.924, 0.0, 6.20325], [0.0, 2.924, 6.20325]]}, "structure_after_relaxing_A": {"symbols": ["O", "O", "O", "O", "O", "O", "O", "O", "O", "O", "O", "O", "Zr", "Sn", "Sn", "Zr", "Ba", "Pb", "Ba", "Pb"], "cell": [[5.848, 0.0, 0.0], [0.0, 5.848, 0.0], [0.001291, -0.006785, 8.319861]], "positions": [[1.544287, 1.392011, 8.31525], [4.436794, 1.530986, 0.136551], [1.412498, 4.31023, 8.18331], [4.305005, 4.449204, 0.004611], [0.106023, -0.221296, 2.097145], [2.702293, 3.025268, 2.065347], [1.562364, 1.341508, 4.161436], [4.498056, 1.551239, 4.022593], [1.351235, 4.289976, 4.297268], [4.286927, 4.499707, 4.158425], [5.743268, 0.214511, 6.222716], [3.146998, 2.815947, 6.254514], [0.0, -0.0, 0.0], [2.924, 2.924, 0.0], [0.000646, -0.003392, 4.159931], [2.924646, 2.920608, 4.159931], [2.95914, 0.033283, 2.074377], [0.180317, 3.105323, 2.08484], [2.890152, -0.040067, 6.245484], [-0.179026, 2.735892, 6.235021]]}}], "superlattice": {"thicknesses_A": {"Ba₀.₅Pb₀.₅Zr₀.₅Sn₀.₅O₃": 22.9, "La₀.₅Bi₀.₅ScO₃": 25.8}, "atoms_held": [1, 3, 6, 8, 11, 14, 17, 20, 23, 26, 29, 31, 34, 36, 39, 42, 45, 48, 51, 53, 56, 59, 63, 66, 70, 73, 76, 79, 82, 85, 89, 92, 95, 98, 102, 105, 108, 111, 115, 118], "structure_before_relaxing_A": {"symbols": ["O", "O", "O", "O", "O", "O", "O", "O", "O", "O", "O", "O", "O", "O", "O", "O", "O", "O", "O", "O", "O", "O", "O", "O", "O", "O", "O", "O", "O", "O", "O", "O", "O", "Zr", "Zr", "Zr", "Sn", "Sn", "Sn", "Sn", "Sn", "Zr", "Zr", "Zr", "Ba", "Ba", "Ba", "Pb", "Pb", "Pb", "Ba", "Ba", "Pb", "Pb", "Pb", "O", "O", "O", "O", "O", "O", "O", "O", "O", "O", "O", "O", "O", "O", "O", "O", "O", "O", "O", "O", "O", "O", "O", "O", "O", "O", "O", "O", "O", "O", "O", "O", "O", "O", "O", "O", "O", "O", "O", "Sc", "Sc", "Sc", "Sc", "Sc", "Sc", "Sc", "Sc", "Sc", "Sc", "Sc", "Sc", "Sc", "La", "La", "La", "Bi", "Bi", "Bi", "La", "La", "La", "La", "Bi", "Bi", "Bi"], "cell": [[5.848, 0.0, 0.0], [0.0, 5.848, 0.0], [0.00355, -0.018659, 48.713679]], "positions": [[1.546546, 1.380137, 48.709068], [1.544287, 1.392011, 8.31525], [1.545578, 1.385226, 16.635111], [4.438085, 1.524201, 8.456412], [4.439376, 1.517416, 16.776273], [1.414757, 4.298356, 48.577128], [1.412498, 4.31023, 8.18331], [1.413789, 4.303445, 16.503171], [4.306296, 4.442419, 8.324472], [4.307587, 4.435634, 16.644333], [0.106023, 5.626704, 2.097145], [0.107314, 5.619919, 10.417006], [0.108605, 5.613134, 18.736867], [2.702293, 3.025268, 2.065347], [2.703584, 3.018483, 10.385208], [2.704875, 3.011698, 18.705069], [1.562364, 1.341508, 4.161436], [1.563655, 1.334723, 12.481297], [1.564946, 1.327938, 20.801158], [4.498056, 1.551239, 4.022593], [4.499347, 1.544454, 12.342454], [4.500638, 1.537669, 20.662315], [1.351235, 4.289976, 4.297268], [1.352526, 4.283191, 12.617129], [1.353817, 4.276406, 20.93699], [4.286927, 4.499707, 4.158425], [4.288218, 4.492922, 12.478286], [4.289509, 4.486137, 20.798147], [5.743268, 0.214511, 6.222716], [5.744559, 0.207726, 14.542577], [3.146998, 2.815947, 6.254514], [3.148289, 2.809162, 14.574375], [3.14958, 2.802377, 22.894236], [-0.0, -0.0, -0.0], [0.001291, 5.841215, 8.319861], [0.002582, 5.83443, 16.639722], [2.925291, 2.917215, 8.319861], [2.926582, 2.91043, 16.639722], [0.000646, 5.844608, 4.159931], [0.001937, 5.837823, 12.479792], [0.003228, 5.831038, 20.799653], [2.924646, 2.920608, 4.159931], [2.925937, 2.913823, 12.479792], [2.927228, 2.907038, 20.799653], [2.95914, 0.033283, 2.074377], [2.960431, 0.026498, 10.394238], [2.961722, 0.019713, 18.714099], [0.180317, 3.105323, 2.08484], [0.181608, 3.098538, 10.404701], [0.182899, 3.091753, 18.724562], [2.890152, 5.807933, 6.245484], [2.891443, 5.801148, 14.565345], [5.668974, 2.735892, 6.235021], [5.670265, 2.729107, 14.554882], [5.671556, 2.722322, 22.874743], [1.162133, 1.755546, 24.379411], [1.162133, 1.755546, 32.328353], [1.162133, 1.755546, 40.277295], [4.044052, 1.113168, 25.215929], [4.044052, 1.113168, 33.164871], [4.044052, 1.113168, 41.113813], [4.040502, 1.131827, 0.349076], [1.811048, 4.697514, 24.517777], [1.811048, 4.697514, 32.466719], [1.811048, 4.697514, 40.415661], [4.692967, 4.055136, 25.354295], [4.692967, 4.055136, 33.303237], [4.692967, 4.055136, 41.252179], [4.689417, 4.073795, 0.487442], [0.581809, 0.185428, 26.854089], [0.581809, 0.185428, 34.803031], [0.581809, 0.185428, 42.751973], [2.257017, 3.085714, 26.854089], [2.257017, 3.085714, 34.803031], [2.257017, 3.085714, 42.751973], [1.162133, 1.755546, 29.328766], [1.162133, 1.755546, 37.277708], [1.162133, 1.755546, 45.22665], [4.044052, 1.113168, 28.492248], [4.044052, 1.113168, 36.44119], [4.044052, 1.113168, 44.390132], [1.811048, 4.697514, 29.1904], [1.811048, 4.697514, 37.139342], [1.811048, 4.697514, 45.088284], [4.692967, 4.055136, 28.353882], [4.692967, 4.055136, 36.302824], [4.692967, 4.055136, 44.251766], [5.273291, 5.625254, 22.879618], [5.273291, 5.625254, 30.82856], [5.273291, 5.625254, 38.777502], [5.273291, 5.625254, 46.726444], [3.598083, 2.724968, 30.82856], [3.598083, 2.724968, 38.777502], [3.598083, 2.724968, 46.726444], [0.00355, 5.829341, 24.866853], [0.00355, 5.829341, 32.815795], [0.00355, 5.829341, 40.764737], [2.92755, 2.905341, 24.866853], [2.92755, 2.905341, 32.815795], [2.92755, 2.905341, 40.764737], [2.924, 2.924, -0.0], [0.00355, 5.829341, 28.841324], [0.00355, 5.829341, 36.790266], [0.00355, 5.829341, 44.739208], [2.92755, 2.905341, 28.841324], [2.92755, 2.905341, 36.790266], [2.92755, 2.905341, 44.739208], [2.932912, 5.583495, 26.854089], [2.932912, 5.583495, 34.803031], [2.932912, 5.583495, 42.751973], [5.785849, 2.7334, 26.854089], [5.785849, 2.7334, 34.803031], [5.785849, 2.7334, 42.751973], [2.922188, 0.227187, 22.879618], [2.922188, 0.227187, 30.82856], [2.922188, 0.227187, 38.777502], [2.922188, 0.227187, 46.726444], [0.069251, 3.077282, 30.82856], [0.069251, 3.077282, 38.777502], [0.069251, 3.077282, 46.726444]]}, "structure_after_relaxing_A": {"symbols": ["O", "O", "O", "O", "O", "O", "O", "O", "O", "O", "O", "O", "O", "O", "O", "O", "O", "O", "O", "O", "O", "O", "O", "O", "O", "O", "O", "O", "O", "O", "O", "O", "O", "Zr", "Zr", "Zr", "Sn", "Sn", "Sn", "Sn", "Sn", "Zr", "Zr", "Zr", "Ba", "Ba", "Ba", "Pb", "Pb", "Pb", "Ba", "Ba", "Pb", "Pb", "Pb", "O", "O", "O", "O", "O", "O", "O", "O", "O", "O", "O", "O", "O", "O", "O", "O", "O", "O", "O", "O", "O", "O", "O", "O", "O", "O", "O", "O", "O", "O", "O", "O", "O", "O", "O", "O", "O", "O", "O", "Sc", "Sc", "Sc", "Sc", "Sc", "Sc", "Sc", "Sc", "Sc", "Sc", "Sc", "Sc", "Sc", "La", "La", "La", "Bi", "Bi", "Bi", "La", "La", "La", "La", "Bi", "Bi", "Bi"], "cell": [[5.848, 0.0, 0.0], [0.0, 5.848, 0.0], [0.00355, -0.018659, 48.713679]], "positions": [[1.331604, 1.57783, 48.408583], [1.544287, 1.392011, 8.31525], [1.524388, 1.417294, 16.614426], [4.438085, 1.524201, 8.456412], [4.459041, 1.554204, 16.808181], [1.759582, 4.645638, 48.416401], [1.412498, 4.31023, 8.18331], [1.472271, 4.37112, 16.477231], [4.306296, 4.442419, 8.324472], [4.318252, 4.438656, 16.628463], [0.090794, 5.684164, 2.09791], [0.107314, 5.619919, 10.417006], [0.111359, 5.884925, 18.738578], [3.024527, 2.995647, 2.088118], [2.703584, 3.018483, 10.385208], [2.928366, 3.011662, 18.704115], [1.506655, 1.384768, 4.176398], [1.563655, 1.334723, 12.481297], [1.628432, 1.289735, 20.929201], [4.420739, 1.460448, 4.095423], [4.499347, 1.544454, 12.342454], [4.527964, 1.595956, 20.49802], [1.478372, 4.410489, 4.313464], [1.352526, 4.283191, 12.617129], [1.416216, 4.378214, 21.047308], [4.419488, 4.372297, 4.124419], [4.288218, 4.492922, 12.478286], [4.189037, 4.616243, 20.886168], [5.740791, 0.187782, 6.233943], [5.744559, 0.207726, 14.542577], [3.165708, 2.828472, 6.261544], [3.148289, 2.809162, 14.574375], [3.200133, 2.598512, 22.825365], [0.001141, 0.073415, 0.042101], [0.001291, 5.841215, 8.319861], [0.019082, 5.769523, 16.636794], [2.925291, 2.917215, 8.319861], [2.891598, 2.919988, 16.637392], [7.1e-05, 5.838524, 4.175766], [0.001937, 5.837823, 12.479792], [-0.005575, 5.841593, 20.814067], [2.834543, 2.909855, 4.164566], [2.925937, 2.913823, 12.479792], [2.882637, 2.956248, 20.802914], [2.896395, 0.011052, 2.116335], [2.960431, 0.026498, 10.394238], [2.906887, -0.008805, 18.725462], [-0.35018, 3.067696, 2.145383], [0.181608, 3.098538, 10.404701], [-0.238097, 2.637888, 18.659952], [2.896991, 5.812877, 6.257035], [2.891443, 5.801148, 14.565345], [5.6017, 2.737568, 6.228609], [5.670265, 2.729107, 14.554882], [5.754588, 2.813368, 22.972859], [1.06338, 1.83287, 24.739975], [1.162133, 1.755546, 32.328353], [1.174022, 1.743679, 40.258958], [4.019372, 1.085536, 25.110116], [4.044052, 1.113168, 33.164871], [4.0547, 1.131048, 41.126026], [4.152747, 1.158894, 0.089827], [1.844208, 4.767712, 24.518347], [1.811048, 4.697514, 32.466719], [1.801741, 4.689387, 40.393355], [4.646921, 4.091654, 25.066076], [4.692967, 4.055136, 33.303237], [4.667351, 4.077322, 41.285674], [4.775119, 4.018124, 0.101007], [0.531926, 0.261739, 26.856708], [0.581809, 0.185428, 34.803031], [0.596855, 0.136418, 42.71928], [2.315269, 3.063854, 26.850484], [2.257017, 3.085714, 34.803031], [2.254907, 3.095627, 42.735089], [1.114442, 1.771625, 29.265408], [1.162133, 1.755546, 37.277708], [1.29857, 1.623125, 45.198137], [4.003227, 1.118953, 28.496731], [4.044052, 1.113168, 36.44119], [4.110029, 1.119143, 44.409577], [1.728146, 4.673674, 29.202961], [1.811048, 4.697514, 37.139342], [1.853664, 4.709289, 45.03611], [4.538688, 4.192806, 28.358979], [4.692967, 4.055136, 36.302824], [4.753693, 4.018802, 44.326073], [5.504949, 6.112822, 22.820733], [5.260292, 5.678115, 30.845968], [5.273291, 5.625254, 38.777502], [5.356278, 5.506197, 46.699476], [3.582, 2.71667, 30.830595], [3.598083, 2.724968, 38.777502], [3.48877, 2.832493, 46.699176], [0.034814, 5.75013, 24.839196], [0.00355, 5.829341, 32.815795], [0.00977, 5.84263, 40.751718], [2.933284, 2.884238, 24.858992], [2.92755, 2.905341, 32.815795], [2.909251, 2.910028, 40.758234], [2.887779, 2.96265, 0.004149], [-0.054605, 5.771476, 28.877812], [0.00355, 5.829341, 36.790266], [0.074716, 5.876443, 44.677363], [2.996244, 2.935369, 28.849478], [2.92755, 2.905341, 36.790266], [2.833559, 2.883953, 44.716657], [3.001049, 5.57695, 26.858159], [2.932912, 5.583495, 34.803031], [2.946233, 5.595819, 42.763988], [6.034474, 2.49095, 26.763946], [5.785849, 2.7334, 34.803031], [5.737331, 2.769415, 42.761098], [3.001059, 0.094708, 22.860834], [2.913328, 0.21698, 30.809181], [2.922188, 0.227187, 38.777502], [2.872215, 0.242249, 46.688619], [0.105414, 3.039535, 30.807166], [0.069251, 3.077282, 38.777502], [-0.22393, 3.280823, 46.777998]]}}, "run_times": ["r²SCAN relaxation of a strained layer in the DFT code, 4 runs (20 atoms): 52 to 248 s each on 16 vCPUs (AMD EPYC, Intel Xeon).", "r²SCAN bands and permittivity of a strained layer in the DFT code, 2 runs (20 atoms): 78 to 442 s each on 16 vCPUs (AMD EPYC, Intel Xeon).", "r²SCAN, HSE06, dielectric-dependent hybrid and spin–orbit levels of a strained layer in the DFT code, 2 runs (20 atoms): 199 to 315 s each on 16 vCPUs (AMD EPYC, Intel Xeon).", "r²SCAN relaxation of the superlattice (120 atoms): 547 s on 16 vCPUs (Intel Xeon)."]}